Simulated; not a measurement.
{"formula": "Sc3Au4Al2", "space_group": "C2/m", "property": "electric field gradients and quadrupole couplings", "method": {"name": "r²SCAN", "program": "dft", "known_error": "These runs use's own PAW data, which differ from the ground state's."}, "notes": ["The gradients are for atoms at rest. Vzz is the tensor's principal value of largest size. A coupling is the size of eQVzz/h, for the isotope's tabulated quadrupole moment Q (Stone, IAEA, INDC(NDS)-0833, 2021). A site's number counts its element's sites in the structure's order.", "Spin–orbit coupling is left out, which can move the gradients at and beside Au. In our tests it moved some heavy elements' by next to nothing, and Bi's in Bi₂Se₃ by over half."], "caution": "Some of these results are doubtful; see the notes after them.", "values": {"sites": {"Sc1": {"Vzz_1e21_V_per_m2": -1.36, "asymmetry": 0.63, "isotope": "45Sc", "quadrupole_coupling_size_MHz": 7.22, "highest_NQR_line_MHz": 1.48}, "Sc2": {"Vzz_1e21_V_per_m2": 1.65, "asymmetry": 0.22, "isotope": "45Sc", "quadrupole_coupling_size_MHz": 8.76, "highest_NQR_line_MHz": 1.87}, "Au1": {"Vzz_1e21_V_per_m2": 27.0, "asymmetry": 0.19, "Vzz_axis": "towards a neighbouring Al", "isotope": "197Au", "quadrupole_coupling_size_MHz": 358, "highest_NQR_line_MHz": 180}, "Au2": {"Vzz_1e21_V_per_m2": 39.3, "asymmetry": 0.04, "Vzz_axis": "at 85° to its shortest bond (to Al)", "isotope": "197Au", "quadrupole_coupling_size_MHz": 520, "highest_NQR_line_MHz": 260}, "Al": {"Vzz_1e21_V_per_m2": 3.9, "asymmetry": 0.3, "isotope": "27Al", "quadrupole_coupling_size_MHz": 13.8, "highest_NQR_line_MHz": 4.08}}}, "structure": {"cell": {"a": 10.206, "b": 4.453, "c": 8.386, "beta": 118.94}, "sites": [["Sc", "2a", 0, 0, 0], ["Sc", "4i", 0.3468, 0, 0.3139], ["Au", "4i", 0.0716, 0, 0.394], ["Au", "4i", 0.2819, 0, 0.928], ["Al", "4i", 0.3551, 0, 0.6828]], "relaxed_in": "r²SCAN", "starting_structure": "a calculated one from the Alexandria database"}, "ground_state": {"method": "r²SCAN", "program": "dft", "energy_above_hull_meV_per_atom": 44, "magnetic_order": "none"}, "notes_on_the_results": {"notes": ["By Löwdin's projections in the DFT code, Au1's d orbitals hold 9.57 electrons, and dxy + dx²−y² − (dxz + dyz)/2 − dz² is −0.03, with z along the axis of Vzz; Au2's d orbitals hold 9.58 electrons, and dxy + dx²−y² − (dxz + dyz)/2 − dz² is −0.05, with z along the axis of Vzz. These counts move charge from anions to cations, so they compare only between sites with like neighbours, and to about 0.03 electron. A positive imbalance makes Vzz more positive, but uneven p orbitals, which aren't counted, often outweigh it.", "The gradient at Au1 and Au2 is less sure than the known error says. Those of linear gold(I) were 11 to 38% too small, and those of square-planar gold(III) up to 1.9 mm/s off, most of all where the measured one is near zero.", "At Sc1, Sc2 and Al, a coarser mesh of k-points may change the gradient by up to a quarter, or by 0.04 × 10²¹ V/m² where it is small."]}, "run_times": {"this_property": ["r²SCAN single point with electric field gradients (9 atoms, 2,592 k-points): 32 s on 16 vCPUs (Intel Xeon).", "r²SCAN single point with electric field gradients on a coarser k-mesh as a check (9 atoms, 1,176 k-points): 70 s on 4 vCPUs (Intel Xeon).", "r²SCAN single point (9 atoms, 576 k-points): 14 s on 16 vCPUs (AMD EPYC).", "Together these used 17 vCPU-minutes."]}}